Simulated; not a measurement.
{"property": "migration barrier of a dopant or an impurity", "host": "Ge", "host_structure": "diamond-cubic", "guest": "B", "defect": "interstitial B", "charge": 1, "unpaired_electrons": 0, "choice_of_charge": "A rough first look in r²SCAN tried the charges +3, +1 and −1, and set aside +3, for which it had no lowest form that held its carriers. This one was taken as the lowest of the rest over part of the gap. It needn't be the stable one at a given Fermi level.", "definition": "The highest point of the lowest path that was found on which the guest can travel without end in at least one direction, counted from the defect's lowest form (a form is a relaxed local minimum), at a fixed charge and spin. As for diffusion in equilibrium, the path needn't pass through that form, though a guest that starts there has to get out of it first. The guest may take a host atom's site while that atom stays beside it (within 3.3 Å for the lowest form, unless the path has a lower one, and about 4.7 Å on the way, or 0.3 Å more in the larger cell). It leaves out the energy to form the defect, and any trapping at others.", "method": "Plane-wave PAW DFT in our DFT code, on the host's r²SCAN lattice, with the supercell fixed and all atoms free. Forms were relaxed from many starts and joined by climbing-image elastic bands, in r²SCAN at 420 eV, in 64 sites with 2×2×2 k-points. The search then went on from its low forms and hops in 216 sites with one mean-value k-point. In all it took 82 relaxations and 56 bands in r²SCAN. r²SCAN's barrier is from single points on the deciding structures, at 520 eV with 2×2×2 k-points. HSE06's adds to each of those the change from r²SCAN to HSE06 in the 64-site cell, where both relaxed the forms and the bands. HSE06 had no search of its own. The barrier has no spin polarisation. Single points at 420 eV, with the searches' k-points, then tested the lowest form and the highest saddle against r²SCAN's triplet and, if that lay under 2.5 eV above, against a start with opposite spins. Warnings about magnetism can come from those. A charged cell has a uniform background, and no correction, which would nearly cancel in a barrier. There is no zero-point, thermal, spin–orbit or added dispersion term.", "known_errors": "Against measured barriers of interstitials, r²SCAN missed 13 in covalent semiconductors, mostly silicon, by 0.11 eV on average (at worst 0.75 too low); 5 of H, Li and He in TiO₂, SnO₂ and In₂O₃ by 0.42 eV on average (at worst 1.15 too low); and 10 loosely measured ones, most in nitrides, by 0.43 eV on average (at worst 1.15 too low). HSE06 did about as well. None was of a halogen or in HfO₂, ZrO₂ or Al₂O₃, and a measured barrier can include trapping or be along a harder direction. The search can miss a lower form or path. A second one, with other random starts and twice the effort, moved 3 of 97 barriers by over 0.1 eV. VASP, on the same structures, came within 0.02 eV of 18 r²SCAN barriers of closed-shell defects in hosts with a gap, on average, and 0.11 at worst.", "migration_barrier_eV": {"r2SCAN": 0.54, "HSE06": 0.58}, "r2SCAN_barrier_is_for_travel": "in all three dimensions", "directions": {"about": "These are r²SCAN's as relaxed, and those by extent count from form A. Directions and planes are in the conventional cell, and stand for their equivalents, which together may span more dimensions than one path does. All but the lowest had a lighter search, and so are upper bounds.", "r2SCAN_barriers_by_extent_of_travel_eV": {"in all three dimensions": 0.58}}, "path": {"about": "Structures and energies here are r²SCAN's as relaxed, before the final single points, and energies count from form A. A letter stands for all of a form's copies by symmetry, and a hop may be taken either way. Up to five of the lowest forms are listed, with those on the path. Other atoms than those named may lie well off their sites.", "forms": {"A": {"r2SCAN_energy_eV": 0.0, "is": "B between the sites. Nearest to the guest are 3 Ge at 1.92 to 2.03 Å."}, "B": {"r2SCAN_energy_eV": 0.13, "is": "B on a site of Ge, with a displaced Ge atom 2.2 Å from it. Nearest to the guest are 5 Ge at 2.14 to 2.34 Å."}, "C": {"r2SCAN_energy_eV": 0.36, "is": "B between the sites. Nearest to the guest are 2 Ge at 1.91 Å."}, "D": {"r2SCAN_energy_eV": 0.46, "is": "B 0.7 Å from a site of Ge, with a displaced Ge atom 1.9 Å from it. Nearest to the guest are 1 Ge at 1.90 Å and 3 Ge at 2.15 to 2.19 Å."}, "E": {"r2SCAN_energy_eV": 0.7, "is": "B between the sites. Nearest to the guest are 2 Ge at 2.20 Å, 1 Ge at 2.41 Å and 1 Ge at 2.74 Å."}}, "hops": [{"hop": 1, "between": ["A", "B"], "largest_moves": "Ge by 1.8 Å and B by 1.0 Å", "r2SCAN_energies_along_it_eV": [0.03, 0.26, 0.57, 0.45, 0.24, 0.13]}, {"hop": 2, "between": ["B", "C"], "largest_moves": "Ge by 1.4 Å and B by 1.1 Å", "r2SCAN_energies_along_it_eV": [0.13, 0.37, 0.58, 0.48, 0.42], "is_the_highest": true}], "a_sequence_of_hops_that_repeats": [1, 2, 2, 1], "at_the_highest_saddle": "Nearest to the guest are 2 Ge at 1.94 to 1.99 Å."}, "r2SCAN_as_relaxed_by_sites_in_the_supercell_eV": {"64": 0.52, "216": 0.58, "64, for the larger cell's form and saddle": 0.52}, "structures": {"about": "The cells are the host's r²SCAN ones. The atoms are those within 4.5 Å of the guest, in Å from it, as r²SCAN relaxed them. The saddle needn't lie beside the lowest form.", "space_group": "Fd-3m (227)", "conventional_cell_ang": [[5.675, 0.0, 0.0], [0.0, 5.675, 0.0], [0.0, 0.0, 5.675]], "supercell_ang": [[0.0, -17.025, 0.0], [-17.025, 0.0, 0.0], [0.0, 0.0, -17.025]], "lowest_form": ["B 0.00 0.00 0.00", "Ge 1.92 0.01 0.00", "Ge -0.61 -1.37 -1.36", "Ge -0.60 1.37 1.38", "Ge -1.88 0.04 -2.90", "Ge -1.88 2.90 -0.04", "Ge -1.89 -2.90 0.04", "Ge -1.89 -0.04 2.90", "Ge 2.76 -1.57 1.57", "Ge 2.78 1.58 -1.58", "Ge -3.26 1.44 -1.44", "Ge -3.26 -1.44 1.44", "Ge 1.03 -2.73 -2.73", "Ge 1.03 2.73 2.73", "Ge 1.05 2.83 -2.83", "Ge 1.05 -2.83 2.84", "Ge -0.36 1.41 -4.26", "Ge -0.36 4.26 -1.40"], "highest_saddle": ["B 0.00 0.00 0.00", "Ge -1.12 1.12 -1.12", "Ge 1.15 -1.15 1.15", "Ge -1.88 1.88 1.15", "Ge -1.88 -1.15 -1.88", "Ge 1.15 1.88 -1.88", "Ge -0.37 -2.51 2.51", "Ge 2.51 0.37 2.51", "Ge 2.51 -2.51 -0.37", "Ge -3.23 0.33 2.49", "Ge -3.23 -2.49 -0.33", "Ge -0.33 3.23 2.49", "Ge -0.33 -2.49 -3.23", "Ge 2.49 3.23 -0.33", "Ge 2.49 0.33 -3.23", "Ge -1.78 -1.06 3.90", "Ge -1.78 -3.90 1.06", "Ge 1.06 1.78 3.90", "Ge 1.06 -3.90 -1.78", "Ge 3.90 1.78 1.06", "Ge 3.90 -1.06 -1.78"]}, "warnings_in_any_run_including_those_set_aside": {"cutoff_below_recommended": "The cutoff of 420 eV is below the recommended 500 eV.", "lost_moment": "An atom or the cell lost its initial magnetic moment.", "neb_end_point": "The last end point has a residual force of 0.0742 eV/Å, so the barrier from this end point is underestimated."}, "run_times": ["a first look at one charge, with several r²SCAN relaxations side by side, in our DFT code (65 atoms): 1,043 s on 16 vCPUs (AMD EPYC).", "a stretch of the search, which is many r²SCAN relaxations and elastic bands, in our DFT code, 5 runs (65 atoms): 2,861 to 6,171 s each on 16 vCPUs (AMD EPYC).", "r²SCAN single point, in our DFT code, 2 runs (65 atoms): 74 to 79 s each on 16 vCPUs (AMD EPYC).", "a stretch of the search, which is many r²SCAN relaxations and elastic bands, in our DFT code, 2 runs (217 atoms): 824 to 6,247 s each on 32 vCPUs (AMD EPYC).", "r²SCAN single point, at the higher cutoff and on the finer mesh, in our DFT code, 5 runs (217 atoms): 355 to 540 s each on 16 vCPUs (AMD EPYC).", "relaxations in r²SCAN and then in HSE06, in our DFT code, 2 runs (65 atoms): 271 to 337 s each on 16 vCPUs (AMD EPYC).", "elastic bands in r²SCAN and then in HSE06, with their ends' relaxations, in our DFT code, 3 runs (65 atoms): 1,351 to 3,308 s each on 16 vCPUs (AMD EPYC).", "HSE06 single point, in our DFT code (65 atoms): 259 s on 16 vCPUs (AMD EPYC).", "r²SCAN single points that test a closed shell against spin-polarised states, in our DFT code (217 atoms): 759 s on 32 vCPUs (AMD EPYC).", "r²SCAN and HSE06 single points that test a closed shell against spin-polarised states, in our DFT code, 2 runs (65 atoms): 1,522 to 1,794 s each on 16 vCPUs (AMD EPYC)."]}